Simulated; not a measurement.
{"formula": "Ba2Mg16In", "space_group": "R3m", "property": "orbital make-up of the electronic states", "method": {"name": "r²SCAN, with Löwdin's projections of the states", "program": "our DFT code", "known_error": "In our tests on 61 crystals, our DFT code and VASP agreed within 0.05 eV on a centre and 1 point on a share nine times in ten, but another choice of orbitals often changes a share by 10 to 60% of itself, and typically moves a centre by 0.1 eV, or by 0.3 for an early metal's d and 0.7 for a metal's p."}, "notes": ["Our DFT code projects the states on free atoms' orbitals, made orthogonal by Löwdin's method, and our own script averages over energy, so counts and shares are approximate.", "A shell's centre is the mean energy of the middle 80% of its filled states, over all its element's atoms, and its marks are the means around their 10% and 90% points. Its count includes its share of the bonds, so a formally empty shell has one too.", "Energies are from the Fermi level, and states are counted down to −17 eV. A shell may have gaps between its marks, so its centre is a mean and needn't be a level. Weight in a distant band can pull a mark far out, and the centre too.", "Densities of states are of both spins, and are converged to about 5%, except beside narrow peaks and in dips. Those at the Fermi level are averaged over about 0.1 eV, so beside a steep edge they take in its tail.", "The empty d shell of Ba is projected on for the shares, and not for the counts.", "The d shell of Ba is wide enough to take in part of the neighbours' states, so its weight at the Fermi level can be too high.", "These states are calculated without spin–orbit coupling, which would split Ba 5p and In 5p."], "caution": "Some of these results are doubtful; see the notes after them.", "values": {"filled_shells": {"Ba 5p": {"electrons_per_atom": 6.0, "centre_eV": -13.75, "lower_mark_eV": -13.8, "upper_mark_eV": -13.7}, "In 5s": {"electrons_per_atom": 1.7, "centre_eV": -5.32, "lower_mark_eV": -7.0, "upper_mark_eV": -2.2}, "In 5p": {"electrons_per_atom": 3.7, "centre_eV": -2.07, "lower_mark_eV": -4.9, "upper_mark_eV": -0.4}}, "states_at_the_fermi_level_per_eV_per_atom": 0.45, "mean_states_per_eV_per_atom_in_ranges_from_the_fermi_level": {"−1.5 to 0 eV": 0.5, "−0.3 to 0 eV": 0.53, "0 to 0.3 eV": 0.36, "0 to 1.5 eV": 0.4}, "shares_at_the_fermi_level_percent": {"Ba 5d": 26, "In 5p": 7, "the rest": 67}, "states_at_the_fermi_level_per_eV_per_atom_of_its_element": {"Ba 5d": 1.12, "In 5s": 0.036, "In 5p": 0.57}}, "structure": {"cell": {"a": 10.581, "c": 15.53}, "sites": [["Ba", "3a", 0, 0, 0], ["Ba", "3a", 0, 0, 0.3282], ["Mg", "3a", 0, 0, 0.5725], ["Mg", "9b", 0.1666, 0.8334, 0.4975], ["Mg", "9b", 0.1672, 0.8328, 0.1521], ["Mg", "9b", 0.1665, 0.8335, 0.8424], ["Mg", "18c", 0, 0.2922, 0.6639], ["In", "3a", 0, 0, 0.7652]], "relaxed_in": "r²SCAN", "starting_structure": "a calculated one from the Alexandria database"}, "ground_state": {"method": "r²SCAN", "program": "our DFT code", "energy_above_hull_meV_per_atom": 7, "magnetic_order": "none"}, "notes_on_the_results": {"notes": ["Within 1.5 eV of the Fermi level the density of states, per eV and atom and averaged over about 0.1 eV, is highest (0.64) at +1.45 eV. Within 1.5 eV of the Fermi level it is lowest (0.29) at +0.45 eV.", "The rest of the states lies in shells that aren't named, such as most elements' outer s, or in no orbital, as between the atoms. At the Fermi level it is so large that the named shells are a poor description. Most metals' empty p shells aren't projected on, so their neighbours' counts and shares take in part of that weight."]}, "run_times": {"this_property": ["Our DFT code, r²SCAN single point with density of states, 2 runs (19 atoms, 5×5×5 k-mesh, 9×9×9 k-mesh for the density of states): 59 to 68 s each on 16 vCPUs (AMD EPYC).", "Of these, the runs added for the analysis of the shells (methods run: r²SCAN) used 18 vCPU-minutes.", "Of these, the runs added for the analysis of the Fermi level (methods run: r²SCAN) used 16 vCPU-minutes.", "A calculation may also rest on runs that weren't added for it."]}}